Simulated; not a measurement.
{"molecule": "AlH3(OH2)", "what": "The cross section and rate for the ionisation of aquatrihydridoaluminium by electrons, with its polarisability, in the gas", "formula": "H5AlO", "ligands": {"OH2": "aqua"}, "about": "Each species is calculated as one molecule in vacuum, in its lowest form found. Molecules are chosen to fill series, and some have never been made.", "series": ["The ions of MH3(OH2), in the gas", "The ions of Al(OH2)X3, in the gas", "The ions of AlH3L (L neutral), in the gas", "The ions of AlHₙ(OH2), in the gas"], "method": {"structure": "The lowest form found of the neutral, a singlet, from starts that the learned potential OrbMol-v2 proposed. It was relaxed in ωB97X-D3(BJ), in PySCF.", "cross_section": "The binary-encounter-Bethe (BEB) model of Kim and Rudd (Phys. Rev. A 50, 3954), a formula with no fitted constant, on the binding and kinetic energies of Hartree–Fock orbitals from PySCF 2.15.1. Those are in def2-TZVP. The level with the largest share (98%) of the orbital that ωB97X-D3(BJ)'s ion lacks is moved to ωB97M-V's vertical ionisation energy, as is any that lies above that, and the others keep Hartree–Fock's energies, which are often too deep. The rates depend strongly on those levels, so they're rougher than the peak. It's the total over all the ions that a collision gives, but leaves out excitation followed by autoionisation. Orbitals of like energies are listed together. Atoms beyond Ne have that basis uncontracted, and SBKJC core potentials, after Huo and Kim (Chem. Phys. Lett. 319, 576). Ionisation from those cores is left out.", "on_G₀W₀'s_levels": "The same sum, on ωB97X-D3(BJ)'s orbitals in that basis, with their binding energies from PySCF's G₀W₀ (density-fitted, by analytic continuation), and with no level moved. Each estimates a band of the photoelectron spectrum, without spin–orbit coupling, though beyond about 20 eV a real band often breaks up into satellites. Levels that DFT puts deeper than 40 eV only keep DFT's energies, and are marked so. A level's make-up is Löwdin's, in the free atoms' orbitals.", "dipole_and_polarisability": "ωB97M-V without its VV10 term, in PySCF, with all electrons in x2c-TZVPPall and diffuse functions. The polarisability is the electronic part alone, from the dipole in small static fields."}, "checks_against_measurements": ["On 13 measured peak cross sections of main-group molecules (etchants, CO2 and halides of Si, Ga, Ge and Sn), BEB on Hartree–Fock's levels is off by a mean of 1.54 Å² (20.6%), and it misses the limits that were set beforehand (20% in values, 50% in their differences, and 85% of those with the right sign). Its mean signed error is -9.8%, and its largest is 3.71 Å². Its differences between related molecules are 38% off, and 10 of the 11 that are clearly not zero have the right sign. On those 13, BEB on G₀W₀'s levels is off by 22.7%, and misses the limits too. On 7 more (alcohols, oxides of nitrogen and C2H2), which are too few to judge, the two are off by 12.5% and 20.6%, or 16.1% and 19.5% with a rough value for SiMe4.", "The rates, and the cross sections away from the peak, aren't checked.", "On 240 measured photoelectron bands up to 20 eV, of 50 small closed-shell molecules with no metal (matched in order), G₀W₀ is off by a mean of 0.24 eV (1.6%) and at most 1.0 eV, which passes the limit of 3% that was set beforehand. On 58 measured first bands of closed shells, many with heavy atoms, G₀W₀ is off by a mean of 0.15 eV (1.3%) and at most 0.5 eV, which passes the limit of 3% that was set beforehand. Radicals' aren't checked.", "On 16 measured polarisabilities (of hydrides, halides, three metallocenes and OsO4), ωB97M-V is off by a mean of 0.31 Å³ (3.6%), which passes the limit of 6% that was set beforehand, as do its trends. It had no case like this one, so this counts as unchecked."], "vertical_ionisation_energy_eV": {"ωB97M-V": 10.23, "PBE0-D3(BJ)": 10.0, "r²SCAN-D4": 9.85, "B2GP-PLYP-D3(BJ)": 10.2, "CCSD(T)": 10.36}, "Hartree–Fock_orbitals_[binding_eV,kinetic_eV,electrons]": [[10.8, 13.5, 2, "moved to the ionisation energy"], [10.9, 12.8, 2], [13.9, 16.2, 2], [17.3, 57.8, 2], [19.6, 52.3, 2], [22.3, 49.5, 2], [39.6, 71.6, 2], [562.3, 794.4, 2]], "BEB_cross_section_Å²": {"12 eV": 0.521, "15 eV": 1.62, "20 eV": 3.27, "30 eV": 5.37, "50 eV": 6.69, "70 eV": 6.78, "100 eV": 6.37, "200 eV": 4.85, "500 eV": 2.77, "1000 eV": 1.67}, "its_peak": {"eV": 62, "Å²": 6.81}, "BEB_rate_coefficient_for_Maxwellian_electrons_m³_per_s": {"kT = 2 eV": {"value": 2.5e-16, "with_the_methods'_highest_and_lowest_ionisation_energies": [2.4e-16, 3e-16]}, "kT = 3 eV": {"value": 2e-15, "with_the_methods'_highest_and_lowest_ionisation_energies": [1.9e-15, 2.2e-15]}, "kT = 5 eV": {"value": 1.2e-14, "with_the_methods'_highest_and_lowest_ionisation_energies": [1.2e-14, 1.3e-14]}, "kT = 10 eV": {"value": 5.6e-14, "with_the_methods'_highest_and_lowest_ionisation_energies": [5.5e-14, 5.8e-14]}}, "on_G₀W₀'s_levels": {"G₀W₀_levels_[binding_eV,kinetic_eV,electrons,make-up]": [[10.6, 13.6, 4, "67% H 1s, 30% Al 3p"], [13.2, 21.1, 2, "49% H 1s, 29% Al 3s"], [15.7, 55.1, 2, "84% O 2p"], [18.2, 51.3, 2, "76% O 2p"], [21.4, 50.4, 2, "71% O 2p, 27% H 1s"], [35.0, 72.1, 2, "70% O 2s, 23% H 1s"], [525.7, 793.8, 2, "100% O 1s", "DFT's"]], "BEB_cross_section_Å²": {"12 eV": 0.5, "15 eV": 1.64, "20 eV": 3.38, "30 eV": 5.55, "50 eV": 6.94, "70 eV": 7.05, "100 eV": 6.64, "200 eV": 5.06, "500 eV": 2.9, "1000 eV": 1.74}, "its_peak": {"eV": 63, "Å²": 7.07}, "BEB_rate_coefficient_for_Maxwellian_electrons_m³_per_s": {"kT = 2 eV": 2.5e-16, "kT = 3 eV": 2e-15, "kT = 5 eV": 1.2e-14, "kT = 10 eV": 5.7e-14}, "agreement": "Its first level, at 10.50 eV, is 3% above ωB97M-V's vertical ionisation energy. Its peak is 4% above that on Hartree–Fock's levels, and its rate at kT = 3 eV is 1% above theirs."}, "in_ωB97M-V": {"dipole_moment_D": 4.56, "mean_polarisability_Å³": 6.11}, "atoms_in_ωB97X-D3(BJ)_Å": "Al 0.000 0.000 0.000; H -0.330 -1.171 -1.040; H -1.149 1.043 0.345; H 1.126 -0.276 1.103; O 1.210 1.050 -1.259; H 1.274 0.631 -2.125; H 2.103 1.136 -0.906", "run_times": ["ωB97X-D3(BJ) relaxations of a neutral species, with its vibrations, and its single points in four functionals and with spin–orbit coupling, and its ions at that structure, its Hartree–Fock orbitals and its dipole in small fields, in PySCF (7 atoms): 99 s on 4 vCPUs (AMD EPYC).", "ωB97X-D3(BJ) single points of a neutral and its cation, with the neutral's Hartree–Fock orbitals and G0W0 levels, in PySCF (7 atoms): 16 s on 4 vCPUs (Intel Xeon)."]}